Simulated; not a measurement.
{"formula": "K2NpSnO6", "space_group": "Fm-3m", "property": "effective masses", "method": {"name": "r²SCAN without spin–orbit coupling or phonons, as the bare bands' conductivity masses, averaged over each edge's carriers at 300 K", "program": "The DFT code and BoltzTraP2 26.3.1"}, "notes": ["The distance to the next band is the least at one k-point, among the states within 0.1 eV of the edge.", "The masses are averaged over magnetic domains.", "The moments are held in their order, which a real crystal may have lost at 300 K. Another order, even of nearly the same energy, can halve or double a heavy mass.", "Values are capped at 50 mₑ. A heavier mass is only rough, and the interpolation's noise can make it far too light.", "In reality an actinide's 5f bands are much changed by spin–orbit coupling and by correlation, which are left out, so the figures for any edge that is made of them are only a rough guide.", "The remaining notes are on the crystal's structure and ground state.", "A partly filled 5f shell has several states in r²SCAN, and a calculation can end in one that is up to 0.1 eV per atom above the lowest, with another gap and another ranking of the magnetic orders.", "The ground state's moments on neptunium are the spins alone, without the orbital moments that spin–orbit coupling brings. The real moments on neptunium, and their order, may be quite different, or they may vanish.", "r²SCAN puts the filled 5f levels of neptunium too high and the empty ones too low, so the real gap may be much wider than r²SCAN's, as it was by 1.5 to 2 eV in our tests of three dioxides.", "With spin–orbit coupling a gap in r²SCAN is usually too narrow, so it needn't be nearer the real one than the gap without.", "r²SCAN can choose the wrong magnetic order, or give one to a crystal that really has none."], "caution": "Some of these results are doubtful; see the notes after them.", "structure": {"cell": {"a": 8.264}, "sites": [["K", "8c", 0.25, 0.25, 0.25], ["Np", "4a", 0, 0, 0], ["Sn", "4b", 0.5, 0.5, 0.5], ["O", "24e", 0.2496, 0, 0]], "relaxed_in": "r²SCAN", "starting_structure": "a calculated one from the Alexandria database"}, "values": {"electron_mass_mₑ": 1.3, "electron_density_of_states_mass_mₑ": 2.2, "effective_density_of_conduction_states_at_300_K_per_cm3": 8.4e+19, "distance_to_the_next_conduction_band_of_its_spin_eV": 0.18, "hole_mass_mₑ": "over 50", "hole_density_of_states_mass_mₑ": 40, "effective_density_of_valence_states_at_300_K_per_cm3": 6.3e+21, "distance_to_the_next_valence_band_of_its_spin_eV": 0.36}, "ground_state": {"method": "r²SCAN", "program": "dft", "energy_above_hull_meV_per_atom": 16, "magnetic_order": "antiferromagnetic"}, "notes_on_the_results": {"notes": ["Holes: 7500 mₑ in all directions. Their density-of-states mass, with all bands and valleys, is 39.8 mₑ. At the edge's own wavevector, the next band of its spin lies 0.59 eV lower. Among the states within 0.1 eV of the edge, that vertical distance falls to about 0.36 eV.", "HSE06 puts a band edge in another valley, so the masses may differ from these.", "The gap of these bands, 1.96 eV, is well under HSE06's, 3.30, so their edges may be other states than the real ones, or have other shapes.", "The magnetic cell is twice as large as the crystal's primitive cell. That folds the bands, so the next band can be the same one, brought from another wavevector."], "on_the_method": {"known_error": "We have no test on magnets or on bands as narrow as its holes', whose masses depend strongly on the functional, and whose real carriers often hop as small polarons."}}, "run_times": {"this_property": ["r²SCAN single point with band energies, 5 runs (20 atoms, 216 k-points, spin-polarised): from 39 s (bands at 30 k-points) to 1.9 min (bands at 320 k-points) on 16 vCPUs (Intel Xeon), summing to 6.6 min.", "BoltzTraP2, band interpolation and Boltzmann transport (20 atoms, 24 bands, 300 irreducible k-points): 8 s on 4 vCPUs (AMD EPYC).", "Together these used 1.8 vCPU-hours."]}}